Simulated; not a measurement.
{"formula": "AuSnSbTe3", "space_group": "P2_1/m", "property": "band gap under pressure", "method": {"name": "r²SCAN+rVV10, from cells of slightly less and more volume with the shape and atoms relaxed, at 0 K", "program": "dft", "known_error": "In our tests of r²SCAN on nine mostly stiff crystals without moments, the gap's dE/d ln V was on average 1.0 eV from the measured one and its dE/dP 7 meV per GPa, though a soft crystal's error per GPa can be many times that."}, "notes": ["The slopes leave out spin–orbit coupling, which can change them.", "The remaining notes are on the crystal's structure and ground state.", "Without spin–orbit coupling, a narrow gap in r²SCAN+rVV10 of a compound of Sb, Te, Hg or Tl can be too wide as well as too narrow."], "caution": "Some of these results are doubtful; see the notes after them.", "structure": {"cell": {"a": 8.457, "b": 4.308, "c": 10.024, "beta": 101.34}, "sites": [["Au", "2e", 0.0767, 0.25, 0.082], ["Sn", "2e", 0.1768, 0.25, 0.804], ["Sb", "2e", 0.6659, 0.25, 0.638], ["Te", "2e", 0.0777, 0.25, 0.3579], ["Te", "2e", 0.5869, 0.25, 0.3426], ["Te", "2e", 0.7152, 0.25, 0.9688]], "relaxed_in": "r²SCAN+rVV10", "starting_structure": "a calculated one from the Alexandria database"}, "values": {"gap_slope_with_pressure_meV_per_GPa": -61.0, "gap_slope_with_log_volume_eV": 1.87, "least_direct_gap_slope_with_log_volume_eV": 0.71, "hydrostatic_bulk_modulus_GPa": 30.6}, "ground_state": {"method": "r²SCAN+rVV10", "program": "dft", "energy_above_hull_meV_per_atom": 84, "band_gap_eV": 0.37, "band_gap_with_spin_orbit_eV": 0.35, "magnetic_order": "none"}, "notes_on_the_results": {"notes": ["With 1% less and more volume (steps of 0.01 in ln V), and the shape and atoms relaxed, the pressure changes by +0.32 and −0.29 GPa, which is a bulk modulus of 30.6 GPa. Each 1% of volume changes a by 0.49%, b by 0.16% and c by 0.37%, and the angles too.", "The r²SCAN+rVV10 gap changes by −18 meV when squeezed and by +19 meV when stretched, so dE/d ln V is 1.87 eV and dE/dP is −61.0 meV per GPa.", "The least direct gap changes by −8 meV when squeezed and by +6 meV when stretched, so its dE/d ln V is 0.71 eV and its dE/dP is −23.3 meV per GPa.", "Its elastic constants didn't settle whether the structure is mechanically stable, and these results are for it with its symmetry kept.", "A slope of under 1 eV in the volume is within the method's error, so even its sign is unsure."]}, "run_times": {"this_property": ["r²SCAN+rVV10 relaxation in a fixed cell, 9 runs (12 atoms, 120 k-points): from 7 s (1 step) to 49 s (7 steps) on 16 vCPUs, summing to 3.4 min.", "r²SCAN+rVV10 single point with band energies, 3 runs (12 atoms): from 8 s (72 k-points, bands at 49 k-points) to 23 s (60 k-points, bands at 49 k-points) on 16 vCPUs (AMD EPYC), summing to 39 s.", "Together these used 64 vCPU-minutes."]}}